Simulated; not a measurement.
{"formula": "Ga2Se5", "space_group": "C2/m", "property": "refractive index and optical absorption", "method": {"name": "r²SCAN+rVV10 by independent particles, moved to HSE06's gap, without excitons, local fields, phonons or spin–orbit coupling", "program": "dft", "known_error": "In our tests on 54 crystals with direct gaps over 1.2 eV, it missed the refractive index measured below the gap by 3% on average, while Abbe numbers were about a quarter too high, and absorption near the edge was often only half the measured."}, "notes": ["Local fields would lower the index and the absorption most for light polarised perpendicular to its layers. In our tests on four layered semiconductors, that index less the one within the layers was 0.2 to 0.6 too high, so a large birefringence may be half the real one, and a small one many times too small or of the wrong sign.", "The onsets share the error of HSE06's gap. In our tests on 150 semiconductors to which it gave 1 to 4 eV, HSE06 missed the measured gap by 0.3 eV on average, and was up to about 1 eV too narrow in ionic ones.", "Coordinates of k are in the reciprocal axes of the conventional cell.", "The remaining notes are on the crystal's structure and ground state.", "The gap in r²SCAN+rVV10 is typically 20 to 30% too narrow, by our tests."], "caution": "Some of these results are doubtful; see the notes after them.", "values": {"refractive_index_at_long_wavelengths": 3.08, "electronic_permittivity": 9.5, "refractive_index_at_589_nm": 3.66, "refractive_index_at_589_nm_by_polarisation": {"at 56° from a": 2.76, "at 20° from c": 3.72, "along b": 4.34}, "birefringence_at_long_wavelengths": 0.898, "birefringence_at_589_nm": 1.574, "abbe_number": null, "onset_of_direct_absorption_at_1_per_μm_eV": 2.39, "onset_above_band_gap_eV": 0.54, "onset_of_direct_absorption_at_10_per_μm_eV": 2.58, "direct_absorption_at_589_nm_per_μm": 0, "efficiency_of_an_ideal_solar_cell_0.5_μm_thick_by_direct_absorption_percent": 11.9}, "structure": {"cell": {"a": 12.459, "b": 3.781, "c": 9.109, "beta": 125.78}, "sites": [["Ga", "4i", 0.3789, 0, 0.6026], ["Se", "2a", 0, 0, 0], ["Se", "4i", 0.1797, 0, 0.6031], ["Se", "4i", 0.4145, 0, 0.115]], "relaxed_in": "r²SCAN+rVV10", "starting_structure": "a calculated one from the Open Quantum Materials Database"}, "ground_state": {"method": "r²SCAN+rVV10", "program": "dft", "energy_above_hull_meV_per_atom": 33, "magnetic_order": "none"}, "notes_on_the_results": {"notes": ["Every transition is moved up by 0.50 eV, which makes the least direct gap 2.24 eV, as in HSE06. The band gap in HSE06 is 1.86 eV, and without phonons nothing is absorbed between the two.", "The transition across r²SCAN+rVV10's least direct gap, at a point near k = (0.39, 0, −0.45), is weak: its Kane energy 2|p|²/m is 0.44 eV, as a mean over polarisations. The first transition at that point whose mean Kane energy is 1 eV or more lies 0.45 eV higher.", "Some polarisation reaches 1 per μm at 2.26 eV, and at 2.60 eV all of them do, a spread of 0.33 eV.", "Up to 9 eV, the mean ε₂, smoothed, has peaks of 17 at 2.9 eV and 14 at 3.6 eV.", "The mean index rises by 0.9989 from 656 to 486 nm, for an Abbe number of 2.7, which doesn't count, since the crystal absorbs at or near those wavelengths.", "Sunlight (AM1.5G) offers 18.1 mA/cm² above the band gap of 1.86 eV, of which a film 500 nm thick on a mirror, with no reflection at its front, absorbs 8.4. With only the radiative loss of a perfect absorber with that gap, a film's efficiency would be 11.9%. That counts only direct absorption. With so indirect a gap a real film also absorbs with a phonon's help, as silicon does, and could be far more efficient.", "The remaining notes are on the crystal's structure and ground state.", "An estimate puts this formula's other structure higher. It rests on a stored DFT result in the DFT code's r²SCAN+D4, shifted by a fit to the scale of the DFT code's r²SCAN+rVV10. Only the shift depends on a structure that a learned potential relaxed."]}, "run_times": {"this_property": ["HSE06 single point with band energies (7 atoms, 108 k-points, bands at 9 k-points): 2.1 min on 16 vCPUs (AMD EPYC).", "r²SCAN+rVV10 single point with independent-particle optics, 2 runs (7 atoms, 108 k-points): 17 s (1 k-point for the optics, 13 empty bands) and 5.4 min (33 empty bands) on 4 vCPUs (Intel Xeon).", "Together these used 57 vCPU-minutes."]}}